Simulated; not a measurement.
{"formula": "BaGdAgTe2Se", "space_group": "Cmcm", "property": "orbital make-up of the electronic states", "method": {"name": "r²SCAN+rVV10, with Löwdin's projections of the states", "program": "our DFT code", "known_error": "In our tests on 61 crystals, our DFT code and VASP agreed within 0.05 eV on a centre and 1 point on a share nine times in ten, but another choice of orbitals often changes a share by 10 to 60% of itself, and typically moves a centre by 0.1 eV, or by 0.3 for an early metal's d and 0.7 for a metal's p."}, "notes": ["Our DFT code projects the states on free atoms' orbitals, made orthogonal by Löwdin's method, and our own script averages over energy, so counts and shares are approximate.", "A shell's centre is the mean energy of the middle 80% of its filled states, over all its element's atoms, and its marks are the means around their 10% and 90% points. Its count includes its share of the bonds, so a formally empty shell has one too.", "r²SCAN puts Gd's filled 4f states about 3 eV too high, and its empty ones too low.", "Energies are from the valence-band top, and states are counted down to −12 eV, or −17 for Ba 5p, Gd 5d, Te 5s, Te 5p and Se 4p. A shell may have gaps between its marks, so its centre is a mean and needn't be a level. Weight in a distant band can pull a mark far out, and the centre too.", "The shares of the highest filled and the lowest empty state are means over any states that are degenerate with them. Those within 0.3 eV can differ, since a flatter band nearby can outweigh that state.", "The rest of the states lies in shells that aren't named, such as most elements' outer s, or in no orbital, as between the atoms. Most metals' empty p shells aren't projected on, so their neighbours' counts and shares take in part of that weight.", "The empty d shell of Ba is projected on for the shares, and not for the counts.", "The d shells of Ba and Gd are wide enough to take in part of the neighbours' states, so their weight in the filled states can be too high.", "These states are calculated without spin–orbit coupling, which would split Ba 5p, Gd 4f, Se 4p and Te 5p.", "The remaining notes are on the crystal's structure and ground state.", "Without spin–orbit coupling, a narrow gap in r²SCAN+rVV10 of a compound of Sb, Te, Hg or Tl can be too wide as well as too narrow.", "With spin–orbit coupling a gap in r²SCAN+rVV10 is usually too narrow, so it needn't be nearer the real one than the gap without.", "r²SCAN+rVV10 can choose the wrong magnetic order, or give one to a crystal that really has none."], "caution": "The crystal's structure or ground state is in some doubt; see the notes after the results.", "structure": {"cell": {"a": 4.47, "b": 14.803, "c": 10.985}, "sites": [["Ag", "4c", 0, 0.4738, 0.25], ["Ba", "4c", 0, 0.7372, 0.25], ["Gd", "4a", 0, 0, 0], ["Te", "8f", 0, 0.3575, 0.0526], ["Se", "4c", 0, 0.0735, 0.25]], "relaxed_in": "r²SCAN+rVV10", "starting_structure": "a calculated one from the Open Quantum Materials Database"}, "values": {"filled_shells": {"Ag 4d": {"electrons_per_atom": 9.8, "centre_eV": -4.14, "lower_mark_eV": -4.7, "upper_mark_eV": -2.1}, "Ba 5p": {"electrons_per_atom": 6.0, "centre_eV": -13.23, "lower_mark_eV": -13.6, "upper_mark_eV": -12.4}, "Gd 5d": {"electrons_per_atom": 1.9, "centre_eV": null, "lower_mark_eV": null, "upper_mark_eV": -1.1}, "Gd 4f": {"electrons_per_atom": 7.1, "centre_eV": -5.31, "lower_mark_eV": -5.3, "upper_mark_eV": -5.3}, "Te 5s": {"electrons_per_atom": 1.8, "centre_eV": -10.49, "lower_mark_eV": -10.8, "upper_mark_eV": -8.9}, "Te 5p": {"electrons_per_atom": 4.9, "centre_eV": -1.96, "lower_mark_eV": -3.9, "upper_mark_eV": -0.7}, "Se 4p": {"electrons_per_atom": 4.9, "centre_eV": -2.73, "lower_mark_eV": -4.7, "upper_mark_eV": -1.0}}, "shares_within_0.3_eV_of_the_valence_band_top_percent": {"Te 5p": 58, "Se 4p": 22, "Ag 4d": 10, "Gd 4f": 3, "Gd 5d": 3, "Ba 5d": 2, "the rest": 3}, "shares_within_0.3_eV_of_the_conduction_band_bottom_percent": {"Gd 5d": 56, "Ba 5d": 23, "Te 5p": 5, "Gd 4f": 5, "Se 4p": 2, "Ag 4d": 2, "the rest": 7}, "shares_of_the_highest_filled_state_percent": {"Te 5p": 58, "Se 4p": 26, "Ag 4d": 10, "Gd 4f": 4, "the rest": 2}, "shares_of_the_lowest_empty_state_percent": {"Gd 5d": 55, "Ba 5d": 28, "Te 5p": 3, "Ag 4d": 3, "Se 4p": 3, "the rest": 8}}, "ground_state": {"method": "r²SCAN+rVV10", "program": "our DFT code", "energy_above_hull_meV_per_atom": 1, "magnetic_order": "antiferromagnetic", "kind_of_order_is_decided_in_this_method": false}, "notes_on_the_results": {"notes": ["Part of Gd 5d lies far down, among the s bands, which pull its lower mark down to −9.6 eV, and can pull its centre too, which comes out at −2.97 eV, so neither is given as a value.", "The highest energy at which Ba 5p holds most of the states is −13.05 eV, and the next band begins 0.35 eV above that.", "The remaining notes are on the crystal's structure and ground state.", "The magnetic order is undecided, since the lowest states are too close to rank with confidence.", "The gap depends on the order: in r²SCAN+rVV10 and on the same k-points, another state, with a net moment of 7.0 μB per formula unit, has a gap that is 0.22 eV narrower.", "The ground state's band edges weren't searched for again with spin–orbit coupling, so its gap with that may be too wide."]}, "run_times": {"this_property": ["Our DFT code, r²SCAN+rVV10 single point with density of states, 2 runs (24 atoms, 54 k-points, 260-point k-mesh for the density of states, spin-polarised): 5.8 to 6.2 min each on 16 vCPUs (Intel Xeon).", "Of these, the runs added for the analysis of the shells (methods run: r²SCAN+rVV10) used 92 vCPU-minutes.", "Of these, the runs added for the analysis of the band edges (methods run: r²SCAN+rVV10) used 98 vCPU-minutes.", "A calculation may also rest on runs that weren't added for it."]}}